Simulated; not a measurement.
{"step": "Ru(C6H6)(chd)* → Ru(cyclo[CCHCHCHCHCH])(chd)* + H*", "covered_by": "CH3*, 10 in the cell, or 6.2 a nm²", "abbreviations": {"chd": "1,3-cyclohexadiene, C6H8", "C6H6": "benzene, C6H6"}, "face": "RuAl(100)", "about": "Part of a network of reactions for the thermal atomic layer deposition of RuAl on itself. The slab was cut from the crystal at rev-vdW-DF2's lattice (a = 2.993 Å), and is 8.8 Å thick, with its lowest 57% of atoms held and Al outermost. In rev-vdW-DF2 it had the lowest surface energy of 8 endings of 5 low-index faces that aren't polar, each in its smallest cell, at chemical potentials midway between those of the film's equilibria with its two neighbouring solids. In rev-vdW-DF2's tests of this slab with Cl, CO and an adatom, a finer k-mesh than the energies' moved an energy of adsorption by up to 0.02 eV (0.9%), a wider cell (where the site was the same) by 0.02 eV (0.9%), and more held layers by 0.02 eV (1.2%), where the percentages are of those energies' mean size.", "method": "Plane-wave PAW DFT in our DFT code. rev-vdW-DF2 made the structures and vibrations, from starts that learned potentials proposed, and r²SCAN+rVV10, optB88-vdW and RPBE are single points on those structures. optB88-vdW is close kin to rev-vdW-DF2, so their agreement shows little. RPBE has no dispersion, so it binds large fragments too weakly, to the slab and to each other. A star marks what is adsorbed. Energies are electronic, with no zero-point energy unless they say so. PET-MAD ran with D3 dispersion. The slab is Al72Ru54, with its lowest 72 atoms held, in a cell of 1.61 nm² by 30 Å, with a dipole correction. Its k-mesh is 2×2 shifted for structures and 3×3 for energies, which are extrapolated from a Gaussian smearing of 0.2 eV. Each energy had a search for lower electronic states. rev-vdW-DF2's also tested for a magnet, and the other methods have spin only where it found one. In a bond or a structure the slab's atoms are marked (s) and the layer's (l), and z is from the slab's highest atom under the layer alone. Atoms count as bonded within 1.22 times the sum of their covalent radii plus 0.1 Å, and hollows of different stacking aren't told apart. Wavenumbers are with the slab held still, so by the reduced mass the stretch of a bond to one of its atoms is too low, by up to about half where that atom is much the lighter. The layer is held still too, so the stretch of a heavy atom's bond to one of its light atoms can be several times too low. The layer's copies are spectators, and whatever the equation names is added to them. Every structure has that same count, which stay whole on the slab but are arranged anew, and its energy is taken against the layer alone, as its own search arranged it, which needn't be the lowest way. What is added can squeeze the spectators into the rest of a small cell, which can cost more than on a wide face at this coverage. Only a metal atom that is added, bare or in a complex, may bond to spectators, and not if one of its ligands is their like. Any other bond to one counts as another species, and so as another step. Whether such a layer would form, or last at a process's temperature, isn't tested here. Each reactant and product is at its lowest found, in a cell of its own with the whole layer. But Ru(C6H6)(chd)* was sought by landing the free molecule, so a lower form may lie behind a barrier. A path may pass through such a form, and the values still count from the given one.", "the_layer_alone_in_rev-vdW-DF2": {"copies_by_their_bonds": {"C to 1 Al": 10}}, "search": "The learned potential PET-MAD began 18 scans and 40 guesses with the bonds half made, tried tops in 112 further arrangements of the spectators, and refined the lowest. DFT tried 1 of its lowest paths, and a lower one may exist. Moves between sites, of the spectators too, are taken to be faster than the step.", "known_errors": ["Against 15 barriers of small molecules on Ru, Rh, Ir and NiAl, derived from measurements (three are those of functionals that match molecular beams, one of them RPBE), the mean absolute error was 0.41 eV (46% of the mean size) in rev-vdW-DF2, 0.50 (55%) in r²SCAN+rVV10, 0.35 (39%) in optB88-vdW and 0.16 (18%) in RPBE. On average rev-vdW-DF2 put the 7 from the gas 0.56 eV (77%) too low, the 5 splittings on the surface 0.29 eV (31%) too low and the 3 recombinations 0.28 eV (22%) too high. In rev-vdW-DF2, 29 differences between them of over 0.2 eV (0.87 on average) were 58% off, and 86% had the right sign. So rev-vdW-DF2 missed our pass mark (0.2 eV and 25%, with differences under 50% off and 85% right in sign). RPBE met it. Trends between faces are barely tested. No measured case had a halogen, a precursor or a large ligand, or was on Mo or a silicide.", "In all 26 whole reactions that were checked against tabulated enthalpies (of metal halides, carbonyls and RuO₄), all four methods put the way from the gaseous precursor to the film too far uphill, by a mean 1.6 to 1.9 eV a molecule (47% to 57% of the mean size). Their spread doesn't show this error, and how it's shared among the steps is unknown.", "That check is of clean faces. Among spectators only two values were checked, water's binding among O on Ru and CO's barrier to burning among O on Rh (with 0.44 of a layer, against the measured 0.5), and the mean absolute error was 0.18 eV (20% of the mean size) in rev-vdW-DF2, 0.33 (37%) in r²SCAN+rVV10, 0.18 (21%) in optB88-vdW and 0.27 (30%) in RPBE. These are too few for a pass.", "A lower arrangement may exist. A fragment that is no step's reactant has seldom had such a start.", "Of 161 random states and tops on covered faces, a search twice as long from another seed found one lower by over 0.1 eV for 29 (18%), by 1.12 eV at most, and only a higher one for 25. It found one for 1 of the 2 that had none.", "In 14 random cases with no spin in the narrower cells, VASP's r²SCAN+rVV10 gave the saddles' heights over their two ends within 0.008 eV of this program's on average (1.0% of their mean size), and 0.04 eV at worst."], "outcome": "The top is a saddle that was converged on DFT's forces, with a negative curvature along its mode. DFT relaxations from its two sides gave the structures before and after it. Those could stop at 0.05 eV/Å, so either may be a shelf and no true minimum.", "top_above_the_reactants_eV": {"covered": {"rev-vdW-DF2": 2.22, "r²SCAN+rVV10": 2.23, "optB88-vdW": 2.3, "RPBE": 3.53, "range": "1.31 eV, 51% of their mean size (0.08 eV without RPBE)"}, "clean": {"rev-vdW-DF2": 0.66, "r²SCAN+rVV10": 0.87, "optB88-vdW": 0.67, "RPBE": 1.18}}, "top_above_the_free_molecule_eV": {"covered": {"rev-vdW-DF2": 1.44, "r²SCAN+rVV10": 1.34, "optB88-vdW": 1.31, "RPBE": 4.13, "range": "2.82 eV, 137% of their mean size (0.13 eV without RPBE)", "signs": "agree"}, "clean": {"rev-vdW-DF2": 0.03, "r²SCAN+rVV10": 0.19, "optB88-vdW": -0.08, "RPBE": 1.39}}, "rise_of_the_top_from_the_clean_face_eV": {"rev-vdW-DF2": 1.41, "r²SCAN+rVV10": 1.15, "optB88-vdW": 1.38, "RPBE": 2.73, "range": "1.58 eV, 95% of their mean size (0.26 eV without RPBE)", "signs": "agree"}, "rates": {"about": "By transition-state theory, at kT/h over the highest in free energy of the top and the two sides, with no tunnelling, diffusion or count of equivalent paths. Where two fragments meet, a constant is per site, and is to be multiplied by both coverages. The adsorbate's atoms vibrate harmonically on a rigid slab, with imaginary modes and those under 50 cm⁻¹ raised to that, which understates the entropy of what is loosely bound. They leave out the layer's own vibrations and the entropy of its arrangements. The products apart have no energy here, so no rise to them is counted.", "°C": [200, 300, 400], "forward": {"rev-vdW-DF2_zero_point_change_to_the_top_eV": -0.22, "rev-vdW-DF2_prefactor_over_the_top_at_300_°C_per_s": "1.0e+12", "log10_rate_constant_per_s": {"rev-vdW-DF2": [-9.4, -5.6, -2.9], "r²SCAN+rVV10": [-9.5, -5.7, -3.0], "optB88-vdW": [-10.2, -6.3, -3.5], "RPBE": [-23.3, -17.1, -12.7], "range": [13.9, 11.5, 9.8], "range_without_RPBE": [0.8, 0.7, 0.6]}}, "from_the_gas": {"about": "Of an ideal gas that is trapped at every collision, and then either leaves or takes this step, on 15 sites a nm². It assumes a free way to where the path begins, which may be a ready hole in the layer, so the real chance may be orders of magnitude lower.", "collisions_per_site_and_s_at_10_Pa": [5000.0, 4600.0, 4200.0], "log10_chance_per_collision_if_the_way_in_is_free": {"rev-vdW-DF2": [-19.4, -16.9, -15.1], "r²SCAN+rVV10": [-18.4, -16.1, -14.4], "optB88-vdW": [-18.0, -15.7, -14.1], "RPBE": [-48.0, -40.5, -35.2], "range": [30.0, 24.8, 21.1], "range_without_RPBE": [1.4, 1.2, 1.0]}}}, "in_rev-vdW-DF2": {"apart": {"Ru(C6H6)(chd)*": "no bond to the slab"}, "along_the_path": {"before": {"eV_against_the_top_on_the_structures_mesh": -1.38, "parting_C18–H19_Å": 1.1, "bonded": "C to 1 Al (×4)"}, "top": {"eV_against_the_top_on_the_structures_mesh": 0.0, "parting_C18–H19_Å": 1.55, "bonded": "C to 1 Al (×4); Ru to a spectator's H; Ru to a spectator's C"}, "after": {"eV_against_the_top_on_the_structures_mesh": -0.79, "parting_C18–H19_Å": 2.52, "bonded": "C to 1 Al (×4); H to 1 Ru; Ru to a spectator's C"}}, "at_the_top": {"bonds_to_the_slab_Å": {"C16–Al(s)": [2.29], "C20–Al(s)": [2.06], "C22–Al(s)": [2.42], "C26–Al(s)": [2.2]}, "own_bonds_Å": {"Ru1–C2": 2.16, "Ru1–C4": 2.11, "C2–C4": 1.43, "Ru1–C6": 2.15, "C4–C6": 1.43, "C6–C8": 1.52, "C8–C11": 1.54, "Ru1–C14": 2.15, "C2–C14": 1.44, "C11–C14": 1.51, "Ru1–C16": 2.36, "Ru1–C18": 2.02, "C16–C18": 1.44, "C18–C20": 1.45, "C20–C22": 1.48, "C22–C24": 1.38, "C16–C26": 1.5, "C24–C26": 1.44}, "bader_charge_e": -1.36, "bader_charges_e": {"Ru1": 0.67, "C2": -0.12, "C4": -0.1, "C6": -0.09, "C8": 0.06, "C11": 0.06, "C14": -0.08, "C16": -0.38, "C18": -0.27, "C20": -0.47, "C22": -0.28, "C24": -0.08, "C26": -0.42}, "work_function_eV": {"the_layer_alone": 5.01, "with_it": 4.37}, "wavenumbers_cm-1": "1194i 44 57 75 98 99 117 136 169 178 195 237 269 291 354 375 388 438 471 512 524 552 556 578 597 612 706 744 764 776 792 799 817 836 852 866 883 911 919 930 946 977 985 994 1003 1006 1035 1049 1071 1093 1120 1145 1160 1209 1216 1241 1295 1295 1312 1313 1333 1378 1380 1395 1415 1435 1448 1497 2907 2920 2946 2952 2979 3004 3007 3028 3031 3059 3076 3085 3093", "to_the_nearest_spectators_Å": ["Ru1–H(l) 1.97", "Ru1–C(l) 2.50", "H17–H(l) 1.79", "H25–H(l) 2.01"], "structure_Å": "Ru1 0.00 0.00 3.35; C2 0.79 0.00 5.36; H3 1.66 0.60 5.62; C4 -0.53 0.55 5.32; H5 -0.70 1.61 5.54; C6 -1.55 -0.32 4.81; H7 -2.53 0.14 4.61; C8 -1.57 -1.77 5.25; H9 -2.27 -2.34 4.63; H10 -1.96 -1.82 6.28; C11 -0.16 -2.38 5.17; H12 -0.12 -3.18 4.41; H13 0.14 -2.86 6.12; C14 0.87 -1.32 4.80; H15 1.87 -1.70 4.57; C16 -0.95 -1.50 1.79; H17 0.07 -1.90 1.67; C18 -1.21 -0.08 1.74; H19 -0.48 0.56 0.53; C20 -2.57 0.41 1.68; H21 -2.72 1.37 2.20; C22 -3.64 -0.59 1.93; H23 -4.61 -0.21 2.25; C24 -3.35 -1.93 2.11; H25 -4.16 -2.60 2.42; C26 -2.05 -2.50 1.87; H27 -1.84 -3.42 2.43; Al(s) -0.30 -1.29 -0.39; Al(s) -2.50 0.92 -0.31; Al(s) -4.43 -1.18 -0.27; Al(s) -2.32 -3.24 -0.18; H(l) 1.46 -0.44 2.10; C(l) 1.96 0.56 1.89; H(l) 1.18 -3.03 2.52; H(l) -6.12 -2.17 2.28"}}, "notes": ["The two faces' tops are bound in unlike ways, so their difference includes a change of path.", "In RPBE the reactant lies above the free molecule at this structure, so barriers and rates from that state mean little there."], "run_times": ["a search for a fragment's layers with the learned potential PET-MAD (214 atoms): 13,337 s on 16 vCPUs (Intel Xeon).", "anneals by molecular dynamics, and relaxations with a learned potential, and not DFT (166 atoms): 128 s on one shared H100.", "relaxations with a learned potential, and not DFT (166 atoms): 1 s on one shared H100.", "rev-vdW-DF2 relaxation of a slab in our DFT code, 4 runs (166 atoms): 156 to 810 s each on 16 vCPUs (AMD EPYC, Intel Xeon).", "rev-vdW-DF2 single point on a slab in our DFT code, with a search for lower electronic states, 4 runs (166 to 193 atoms): 47 to 660 s each on 16 vCPUs (AMD EPYC, Intel Xeon).", "a search for a fragment's poses with the learned potential PET-MAD (153 atoms): 1,210 s on 16 vCPUs (AMD EPYC).", "a search for a step's saddles with the learned potential PET-MAD, 2 runs (153 to 193 atoms): 2,728 to 5,248 s each on 16 vCPUs (AMD EPYC).", "a search for a fragment's poses among spectators with the learned potential PET-MAD (193 atoms): 1,170 s on 16 vCPUs (AMD EPYC).", "rev-vdW-DF2 search for a saddle and its ends in our DFT code, with the learned potential PET-MAD choosing the steps (193 atoms): 2,278 s on 16 vCPUs (AMD EPYC).", "r²SCAN+rVV10 single point on a slab in our DFT code, with a search for lower electronic states, 2 runs (166 to 193 atoms): 341 to 588 s each on 16 vCPUs (Intel Xeon).", "optB88-vdW single point on a slab in our DFT code, with a search for lower electronic states, 2 runs (166 to 193 atoms): 135 to 200 s each on 16 vCPUs (AMD EPYC, Intel Xeon).", "RPBE single point on a slab in our DFT code, with a search for lower electronic states, 2 runs (166 to 193 atoms): 101 to 164 s each on 16 vCPUs (AMD EPYC, Intel Xeon).", "rev-vdW-DF2 force constants of an adsorbate by finite differences in our DFT code, 5 runs (193 atoms): 941 to 2,540 s each on 16 vCPUs (AMD EPYC, Intel Xeon)."]}